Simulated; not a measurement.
{"formula": "Ca5Si2O8(SO4)", "space_group": "Pnma", "property": "relaxed structure and formation energy", "method": {"name": "r²SCAN", "program": "dft", "known_error": "On oxides and halides in our tests, it missed measured formation enthalpies by 0.07 eV per atom and volumes by 1% on average. Its competing phases and elements may have used any of our builds. Put on one zero, their energies agreed within 0.13 meV per atom in nine of ten, but about one magnetic run in fifty ended in another state."}, "notes": ["A learned potential took the relaxation's first steps, and DFT finished it. No distortion of lower symmetry was looked for, except any that an order of spins or orbitals brings, so the crystal may be unstable against one.", "The hull is built from a list of measured and predicted phases of these elements, in the same method. Most of those were relaxed by a learned potential and then loosely by DFT, which in a few left the potential's cell as it was.", "A label such as Ca1 counts that element's sites, in the structure's order.", "Our list of phases has no other structure of this formula, so none was compared.", "The gap in r²SCAN is typically 20 to 30% too narrow, by our tests."], "values": {"formation_energy_eV_per_atom": -3.045, "energy_above_hull_meV_per_atom": 2, "cohesive_energy_eV_per_atom": 5.88, "band_gap_eV": 5.12, "gap_is_direct": false, "least_direct_gap_eV": 5.13, "density_g_per_cm3": 2.99, "volume_Å3_per_atom": 13.34, "magnetic_order": "none", "dimensions_of_bonding": 3, "is_polar": false, "nearest_neighbours_Å": {"S–O": 1.48, "Si–O": 1.63, "Ca–O": 2.29}, "neighbours": {"Ca1": "8 O (7 at 2.33 to 2.69 and 1 at 3.11 Å) and 2 Si at 3.08 Å [1 more O at 3.66 Å]", "Ca2": "7 O at 2.29 to 2.60 Å", "Ca3": "6 O at 2.32 to 2.57 Å [1 more O at 3.08 Å]", "Si": "4 O (2 at 1.63 and 2 at 1.64 Å) [SiO₄ tetrahedron, angles 104 to 117°]", "S": "4 O at 1.48 Å", "O1 and O4": "1 S at 1.48 Å and 2 Ca at 2.33 to 2.60 Å", "O2": "1 S at 1.48 Å and 4 Ca (2 at 2.59, 1 at 2.69 and 1 at 3.11 Å)", "O3, O5 and O7": "1 Si at 1.63 to 1.64 Å and 3 Ca at 2.30 to 2.61 Å", "O6": "1 Si at 1.63 Å and 3 Ca (1 at 2.29 and 2 at 2.32 Å)"}, "shortest_distances_of_other_pairs_Å": {"Ca–Si": 2.99, "Ca–Ca": 3.32}, "lowest_mixture_of_other_formulas": [{"formula": "Ca2SiO4", "space_group": "Pnma", "share_of_atoms": 0.7, "formation_energy_eV_per_atom": -3.327, "structure_is_from": "the Materials Project"}, {"formula": "CaSO4", "space_group": "Cmcm", "share_of_atoms": 0.3, "formation_energy_eV_per_atom": -2.392, "structure_is_from": "the Materials Project"}], "energy_above_that_mixture_meV_per_atom": 2}, "measured": ["Measured at an unlisted temperature: a = 6.863 Å, b = 15.387 Å and c = 10.181 Å (Irran et al., Mineralogy and Petrology, 1997; COD 9009846). The relaxed volume is 0.7% smaller. In the measured cell, the relaxed fractional coordinates put every atom within 0.05 Å of its measured place.", "Measured: density 2.95 g/cm³ (silicocarnotite type, single crystal, measured density).", "Measured: density 2.94 g/cm³ (ternesite, orthorhombic).", "Measured: volume 13.44 Å³/atom (diffraction)."], "structure": {"cell": {"a": 6.834, "b": 15.364, "c": 10.167}, "sites": [["Ca", "4c", 0.0482, 0.25, 0.1896], ["Ca", "8d", 0.1366, 0.5867, 0.5678], ["Ca", "8d", 0.144, 0.5963, 0.1589], ["Si", "8d", 0.1534, 0.5747, 0.8668], ["S", "4c", 0.0183, 0.25, 0.587], ["O", "4c", 0.2334, 0.25, 0.6015], ["O", "4c", 0.4556, 0.25, 0.0528], ["O", "8d", 0.0322, 0.1098, 0.0451], ["O", "8d", 0.0625, 0.6704, 0.3516], ["O", "8d", 0.1112, 0.0085, 0.7695], ["O", "8d", 0.1812, 0.0503, 0.4764], ["O", "8d", 0.2144, 0.6543, 0.7691]], "relaxed_in": "r²SCAN", "before_relaxation": {"source": "a measured one from the Crystallography Open Database", "space_group": "Pnma", "cell": {"a": 6.863, "b": 15.387, "c": 10.181}, "sites": [["Ca", "4c", 0.0502, 0.25, 0.1911], ["Ca", "8d", 0.1378, 0.5861, 0.5657], ["Ca", "8d", 0.1423, 0.5966, 0.1588], ["Si", "8d", 0.1543, 0.5747, 0.8659], ["S", "4c", 0.0171, 0.25, 0.5885], ["O", "4c", 0.233, 0.25, 0.6028], ["O", "4c", 0.457, 0.25, 0.0481], ["O", "8d", 0.0319, 0.1092, 0.0463], ["O", "8d", 0.062, 0.6717, 0.3496], ["O", "8d", 0.1139, 0.0095, 0.7699], ["O", "8d", 0.1805, 0.0511, 0.4751], ["O", "8d", 0.2117, 0.6542, 0.7678]]}}, "notes_on_the_results": {"notes": ["Through its 8 O, Ca1 shares faces with 4 Ca, edges with 2 Ca and 2 Si, and corners with 2 Ca, 2 Si and 2 S. Through its 7 O, Ca2 shares a face with 1 Ca, edges with 3 Ca, 1 Si and 1 S, and corners with 5 Ca and 3 Si. Through its 6 O, Ca3 shares edges with 1 Ca and 1 Si, and corners with 8 Ca (Ca–O–Ca 110 to 133°), 2 Si and 2 S. Through its 4 O, Si shares edges with 3 Ca, and corners with 6 Ca. Through its 4 O, S shares edges with 2 Ca, and corners with 6 Ca.", "The formation energy is relative to fcc Ca, diamond Si, orthorhombic S₈ and O₂ molecules.", "The relaxed crystal is itself among the listed phases, one from the Materials Project, and the Materials Project or the COD lists a sample in its space group.", "No moments survive from a start with parallel spins.", "The band gap is indirect, from a point near k = (0, 0, 0.38) to Γ. At their nearest, the two edges' k-points lie 0.23 Å⁻¹ apart. The least direct gap lies at Γ. Here k is in the reciprocal axes of the conventional cell."]}, "run_times": {"relaxation_and_ground_state": ["The learned potential PET-MAD, first guess at the structure, which DFT may not use (80 atoms): 14 s on 4 vCPUs (Intel Xeon).", "r²SCAN single point (80 atoms, 12 k-points, spin-polarised): 55 s on 4 vCPUs (AMD EPYC 9R45).", "r²SCAN single point (80 atoms, 36 k-points): 20 s on 16 vCPUs (AMD EPYC).", "r²SCAN relaxation (80 atoms, 12 k-points, 5 steps): 44 s on 16 vCPUs (Intel Xeon).", "r²SCAN single point with band energies, 3 runs (80 atoms, 12 k-points): from 22 s (bands at 7 k-points) to 45 s (bands at 29 k-points) on 16 vCPUs (AMD EPYC), summing to 92 s.", "Together these used 46 vCPU-minutes."]}}